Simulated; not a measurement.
{"formula": "ScMgSn2", "space_group": "I4/mmm", "property": "electric field gradients and quadrupole couplings", "method": {"name": "r²SCAN", "program": "dft", "known_error": "In our tests on 74 crystals, 83 quadrupole couplings of various elements lay typically 10% from the measured ones, and within 25% four times in five, though small ones can be far off."}, "notes": ["The gradients are for atoms at rest. Vzz is the tensor's principal value of largest size. A coupling is the size of eQVzz/h, for the isotope's tabulated quadrupole moment Q (Stone, IAEA, INDC(NDS)-0833, 2021).", "Spin–orbit coupling is left out, which can move the gradients at and beside Sn. In our tests it moved some heavy elements' by next to nothing, and Bi's in Bi₂Se₃ by over half."], "caution": "Some of these results are doubtful; see the notes after them.", "values": {"sites": {"Sc": {"Vzz_1e21_V_per_m2": -1.09, "asymmetry": 0.0, "Vzz_axis": "along c", "isotope": "45Sc", "quadrupole_coupling_size_MHz": 5.81, "highest_NQR_line_MHz": 1.24}, "Mg": {"Vzz_1e21_V_per_m2": 0.98, "asymmetry": 0.0, "isotope": "25Mg", "quadrupole_coupling_size_MHz": 4.7, "highest_NQR_line_MHz": 1.41}, "Sn": {"Vzz_1e21_V_per_m2": -16.4, "asymmetry": 0.0}}}, "structure": {"cell": {"a": 4.486, "c": 8.986}, "sites": [["Sc", "2a", 0, 0, 0], ["Mg", "2b", 0, 0, 0.5], ["Sn", "4d", 0, 0.5, 0.25]], "relaxed_in": "r²SCAN", "starting_structure": "a calculated one from the Alexandria database"}, "ground_state": {"method": "r²SCAN", "program": "dft", "energy_above_hull_meV_per_atom": 104, "magnetic_order": "none"}, "notes_on_the_results": {"notes": ["At Mg and Sn, a coarser mesh of k-points may change the gradient by up to a quarter, or by 0.04 × 10²¹ V/m² where it is small.", "The remaining notes are on the crystal's structure and ground state.", "Another structure of this formula, one from Alexandria in space group P4/mmm, lies 41 meV per atom below the crystal."]}, "run_times": {"this_property": ["r²SCAN single point with electric field gradients (4 atoms, 11,664 k-points): 16 s on 16 vCPUs (Intel Xeon).", "r²SCAN single point with electric field gradients (4 atoms, 4,500 k-points): 22 s on 4 vCPUs (Intel Xeon).", "Together these used 5.7 vCPU-minutes."]}}